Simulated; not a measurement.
{"formula": "K2TiO3", "space_group": "Cmcm", "property": "point defect", "of": {"defect": "Tm on K's site"}, "method": {"name": "r²SCAN supercell at one k-point, searched from several starting structures in PBEsol, relaxed in VASP, given its energies by single points in our DFT code, corrected for its size, and set against HSE06's band edges, with the 4f electrons of Tm held in the core, as many as Tm³⁺ has", "program": "VASP 6.6.1 for the supercells' structures, with our DFT code for their energies, our DFT code for the band edges and the permittivity, our DFT code for the search for higher spins, and pydefect 0.10.1 for the correction", "known_error": "This sort of defect wasn't checked systematically, but donors' levels deeper than 0.1 eV were 0.4 eV from measured ones on average, and anion vacancies' 0.6 eV; any level at which the 4f shell of Tm gains or loses an electron is missing, and so is any charge that needs one; formation energies were 0.5 eV off for Schottky and Frenkel pairs, nearly all in halides, and a like calculation of neutral oxygen vacancies was 0.8 eV off. All those tests but the oxygen vacancies' had VASP's energies for the supercells, and not our DFT code's. For those energies the cells weren't relaxed again in our DFT code, which would usually change the energies only slightly. A capture's relaxation and emission peak are more sensitive to that."}, "notes": ["Charges from +2 to 0 were calculated, in a supercell of 72 atoms whose images lie 10.0 Å apart. There, at one mean-value k-point, away from Γ, VASP relaxed 13 defect structures with PBEsol, and then, with r²SCAN, the best at each charge that the defect held. A relaxation stops, often at its first step in the second functional, once it is predicted to gain under 4 meV more in the first or 8 meV in the second, and that gain is counted. One that runs out of steps may have up to 50 meV left. The size correction (after Kumagai and Oba) uses a static permittivity of 7 to 24 by axis.", "The remaining notes are on the crystal's structure and ground state.", "In a wide-gap oxide of Ti, V, Nb, Ta, Mo or W, the gap in r²SCAN is typically 0 to 15% below the measured edge of absorption, by our tests."], "caution": "Some of these results are doubtful; see the notes after them.", "structure": {"cell": {"a": 10.029, "b": 6.955, "c": 5.446}, "sites": [["K", "8g", 0.1624, 0.1482, 0.25], ["Ti", "4c", 0, 0.5852, 0.25], ["O", "4c", 0, 0.8379, 0.25], ["O", "8e", 0.3737, 0, 0]], "relaxed_in": "r²SCAN", "starting_structure": "a calculated one from the Materials Project"}, "values": {"host_band_gap_eV": 5.19, "stable_charges": [2, 1, 0], "further_charges_may_be_stable": true, "transition_levels": [{"charges": "+2/+1", "above_valence_band_eV": 4.4, "below_conduction_band_eV": 0.79}, {"charges": "+1/0", "above_valence_band_eV": 4.57, "below_conduction_band_eV": 0.62}], "formation_energy_with_fermi_level_at_valence_band_top_eV": {"+2": -6.29, "+1": -1.89, "0": 2.67}, "formation_energy_with_fermi_level_in_mid_gap_eV": -1.1, "growth_for_these_energies": {"favours_the_defect": "most", "chemical_potentials_from_elements_at_0_K_eV": {"Tm": -2.29, "K": 0.0}, "in_equilibrium_with": ["elemental K", "solid TiO from the Materials Project", "solid Tm₂O₃ from the Materials Project"]}, "unpaired_electrons_outside_4f_shells": {"+2": 0, "+1": 1, "0": 2}, "capture_of_a_carrier": {"charge_before": 1, "captures": "hole", "zero_phonon_line_eV": 4.4, "relaxation_energy_eV": 0.99, "mean_phonon_energy_meV": 55, "huang_rhys_factor": null, "classical_barrier_to_nonradiative_capture_eV": 2.95, "emission_peak_if_radiative_eV": 3.41, "emission_width_at_300_K_eV": 0.62}}, "ground_state": {"method": "r²SCAN", "program": "our DFT code", "energy_above_hull_meV_per_atom": 0, "magnetic_order": "none"}, "notes_on_the_results": {"notes": ["Aligned by the mean electrostatic potential, HSE06's valence-band top lies 0.69 eV below r²SCAN's, and its conduction-band bottom 0.54 eV above r²SCAN's, whose gap is 3.96 eV with the supercell's settings. Unless it is said below, a deep level stays put while those edges move, so its depth changes by that edge's shift.", "The formation energies and levels are from single points in our DFT code with r²SCAN, at the same k-point, on the structures that VASP relaxed: the perfect cell's and the defect's at charges of +2, +1 and 0. The elements' energies are our DFT code's too, as the chemical potentials are. The structures, the spins, the orbitals that decide which states count and the relaxation that follows a capture are VASP's. So are r²SCAN's own gap and band edges above, and the energy by which the perfect crystal traps a carrier, which therefore compares only roughly with the energies here. Our DFT code holds the 4f electrons of Tm in the core too, with an f projector that was set by agreement with VASP.", "At a charge of +2, it has 5 O at 2.16 to 2.22 Å, where K had 7 O at 2.70 to 3.17 Å and 1 K at 3.26 Å (of which 1 K is now 3.54 Å away and 2 O are now 3.79 to 3.82 Å away), and lies 0.4 Å off the site, and 3 O atoms have moved 0.9 to 1.1 Å towards the defect's site. At a charge of +1, with one unpaired electron and 75% of the atoms' spin on three Ti, it has 6 O at 2.23 to 2.37 Å, where K had 7 O at 2.70 to 3.17 Å and 1 K at 3.26 Å (of which 1 K is now 3.69 Å away and 2 O are now 3.95 Å away), and lies 0.5 Å off the site, and 5 O atoms have moved 0.8 to 0.9 Å towards the defect's site. At a charge of 0, with two unpaired electrons and 57% of the atoms' spin on two Ti, it has 6 O at 2.21 to 2.47 Å, where K had 7 O at 2.70 to 3.17 Å and 1 K at 3.26 Å (of which 1 K is now 3.68 Å away and 2 O are now 3.99 Å away), and lies 0.6 Å off the site, and 5 O atoms have moved 0.8 to 0.9 Å towards the defect's site.", "Where a closed shell's last filled and first empty orbitals lay close in energy and were at least partly localised, our DFT code relaxed it in r²SCAN both without spin and as a triplet. For the charge of 0, where they lay 0.13 eV apart, the triplet was then relaxed in VASP too, and there it lies 0.24 eV lower than the closed shell, and so takes its place. No state with opposed spins and no net moment was sought.", "At a charge of +1 the defect can capture a hole from the valence-band top, which frees 4.40 eV. The atoms then move, by 6.7 amu^½ Å in mass-weighted distance, and give 0.99 eV to phonons, so the emission peaks at 3.41 eV. Of that relaxation, 0.38 eV is the correction for the cell's size, mostly for the ions' polarisation beyond it. The motion and its forces are only those within the cell. By the forces that set off that motion, the phonons' mean energy is 55 meV, and so the Huang–Rhys factor is 18. That makes the band 0.55 eV wide at half its height in the cold, and 0.62 eV at 300 K. The two states' parabolas cross 2.9 eV up, which is the classical barrier to capture without light. Any error in HSE06's gap passes into these energies. Stiff modes rule the phonons' mean energy, and far softer ones the atoms' motion, so that Huang–Rhys factor can't be trusted. This isn't the light of a transition within Tm's own d or f shells, which wasn't calculated. The hole is taken from its band's edge, though by this method it first traps itself in this crystal, by 0.72 eV, which would lower the zero-phonon line by as much. In our tests in GaN, this method's emission peaks were 0.15 to 0.9 eV too low.", "The 4f electrons of Tm are held in the core, so any band edge, level or trapping that they would bring is left out. No run was made at a negative charge, since the search stops where PBEsol shows no level of the defect's own for more electrons, so such a state isn't ruled out.", "O₂ is taken as no richer than at 1000 K and 1 bar, and all else is at 0 K. With the Fermi level less than 3.14 eV above the valence-band top its energy is below zero, so it would form until it had pushed the Fermi level back.", "The charge +1 is stable by only 0.08 eV, which is within this method's error, so it may not be stable at all. Each charge's spin was chosen at a k-point that splits degenerate levels, and in PBEsol unless another came close there or a triplet was run as above, so a higher one may be the true one. Only the nearest neighbours are listed, so longer bonds may be left out. In such a compound of Ti, HSE06's gap may be too wide as well as too narrow, and the levels' depths err with it. The edges' error also passes into the formation energies of charged states, and of those with a shallow or localised carrier."]}, "run_times": {"this_property": ["Our DFT code, r²SCAN single point (12 atoms, 75 k-points): 8 s on 4 vCPUs (AMD EPYC).", "Our DFT code, HSE06 single point with band energies (12 atoms, 36 k-points, bands at 2 k-points): 36 s on 16 vCPUs (AMD EPYC).", "Our DFT code, r²SCAN single point with band energies (12 atoms, 90 k-points, bands at 4 k-points): 8 s on 4 vCPUs (AMD EPYC).", "Our DFT code, r²SCAN DFPT Γ-point phonons, permittivity and Born charges with their ground state (12 atoms, 75 k-points, further k-points of its own for the field's response): 27 s on 16 vCPUs (AMD EPYC).", "pydefect, finite-size charge corrections, 10 runs: 2 to 3 s each on 4 vCPUs, summing to 22 s.", "Our DFT code, r²SCAN relaxation of a supercell's atoms, to compare its spins, 2 runs (72 atoms, 1 k-point): 80 s (3 steps) and 19 min (spin-polarised, 11 steps) on 4 vCPUs (Intel Xeon).", "Our DFT code, r²SCAN single point, 3 runs (72 atoms, 1 k-point): from 17 s (spin-polarised) to 47 s (charged cell) on 16 vCPUs (Intel Xeon), summing to 93 s.", "Our DFT code, r²SCAN single point (72 atoms, 1 k-point): 54 s on 4 vCPUs (Intel Xeon).", "Its runs, timed or not, include those on the perfect crystal, and any on an element, but not those behind its hull of competing phases."]}}